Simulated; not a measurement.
{"formula": "Mg8Pd2In", "space_group": "C2/m", "property": "electric field gradients and quadrupole couplings", "method": {"name": "r²SCAN", "program": "our DFT code", "known_error": "In our tests on 74 crystals, 83 quadrupole couplings of various elements lay typically 10% from the measured ones, and within 25% four times in five, though small ones can be far off."}, "notes": ["The gradients are for atoms at rest. Vzz is the tensor's principal value of largest size. A coupling is the size of eQVzz/h, for the isotope's tabulated quadrupole moment Q (Stone, IAEA, INDC(NDS)-0833, 2021). A site's number counts its element's sites in the structure's order.", "Spin–orbit coupling is left out, which can move the gradients at and beside In. In our tests it moved some heavy elements' by next to nothing, and Bi's in Bi₂Se₃ by over half.", "The gradient at Pd is what is left of large parts that cancel. In our repeats of gradients over 0.3 × 10²¹ V/m² that passed our other checks, our DFT code's and VASP's sizes differed by over a quarter at 3 of 36 sites of Pd and 12 of 55 of Pt."], "caution": "Some of these results are doubtful; see the notes after them.", "structure": {"cell": {"a": 8.12, "b": 12.018, "c": 4.925, "beta": 103.81}, "sites": [["Mg", "4g", 0, 0.2497, 0], ["Mg", "4i", 0.3828, 0, 0.1929], ["Mg", "8j", 0.1934, 0.1316, 0.578], ["Pd", "4h", 0, 0.3187, 0.5], ["In", "2a", 0, 0, 0]], "relaxed_in": "r²SCAN", "starting_structure": "a calculated one from the Alexandria database"}, "values": {"sites": {"Mg1": {"Vzz_1e21_V_per_m2": -2.49, "asymmetry": 0.92, "isotope": "25Mg", "quadrupole_coupling_size_MHz": 12.0, "highest_NQR_line_MHz": 3.21}, "Mg2": {"Vzz_1e21_V_per_m2": 0.86, "asymmetry": 0.68, "isotope": "25Mg", "quadrupole_coupling_size_MHz": 4.13, "highest_NQR_line_MHz": 1.15}, "Mg3": {"Vzz_1e21_V_per_m2": 1.24, "asymmetry": 0.97, "isotope": "25Mg", "quadrupole_coupling_size_MHz": 5.99, "highest_NQR_line_MHz": 1.59}, "Pd": {"Vzz_1e21_V_per_m2": -1.1, "asymmetry": 0.02, "isotope": "105Pd", "quadrupole_coupling_size_MHz": 17.6, "highest_NQR_line_MHz": 5.28}, "In": {"Vzz_1e21_V_per_m2": 3.3, "asymmetry": 0.34, "Vzz_axis": "at 90° to its shortest bond (to Mg)", "isotope": "115In", "quadrupole_coupling_size_MHz": 61.7, "highest_NQR_line_MHz": 10.2}}}, "ground_state": {"method": "r²SCAN", "program": "our DFT code", "energy_above_hull_meV_per_atom": 59, "magnetic_order": "none"}, "notes_on_the_results": {"notes": ["At In, a coarser mesh of k-points changes the gradient by 14%.", "By Löwdin's projections, In's p orbital along the axis of Vzz holds 1.27 electrons, and the two across it 1.27 each on average. These counts move charge from anions to cations, so they compare only between sites with like neighbours, and to about 0.03 electron. In our tests an imbalance of under 0.2 electron followed the gradient poorly.", "At Mg1, Mg2, Mg3 and Pd, a coarser mesh of k-points may change the gradient by up to a quarter, or by 0.04 × 10²¹ V/m² where it is small.", "Where the asymmetry is near 1, Vzz's sign and axis say little.", "The remaining notes are on the crystal's structure and ground state.", "Another structure of this formula, one from Alexandria in space group C2/m too but with its atoms arranged differently, lies 47 meV per atom below the crystal."]}, "run_times": {"this_property": ["Our DFT code, r²SCAN single point with electric field gradients, 2 runs (11 atoms): 18 s (360 k-points) and 26 s (896 k-points) on 16 vCPUs (Intel Xeon).", "Our DFT code, r²SCAN single point (11 atoms, 384 k-points): 35 s on 16 vCPUs (Intel Xeon).", "Together these used 21 vCPU-minutes."]}}